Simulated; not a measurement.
{"formula": "Fr2PuBr6", "space_group": "P-3m1", "property": "band gap", "method": {"name": "HSE06, without phonons or spin–orbit coupling", "program": "dft", "known_error": "We have no test on such magnets, and in our tests on four magnetic dioxides of actinides HSE06 missed the measured gap by 0.3 eV on average."}, "notes": ["Whether the gap is direct is judged in the zone of the magnetic cell, which is twice as large as the crystal's primitive cell and folds its bands.", "Spin–orbit coupling, which is left out, splits a partly filled f shell, and may change this gap markedly.", "The remaining notes are on the crystal's structure and ground state.", "Nearly all the compounds of Fr from which the hull is built are copies of like elements' compounds, so a missing competing phase is likelier than usual.", "A partly filled 5f shell has several states in r²SCAN, and a calculation can end in one that is up to 0.1 eV per atom above the lowest, with another gap and another ranking of the magnetic orders.", "r²SCAN puts the filled 5f levels of plutonium too high and the empty ones too low, so the real gap may be much wider than r²SCAN's, as it was by 1.5 to 2 eV in our tests of three dioxides.", "r²SCAN+rVV10 can choose the wrong magnetic order, or give one to a crystal that really has none."], "caution": "The crystal's structure or ground state is in some doubt; see the notes after the results.", "structure": {"cell": {"a": 7.758, "c": 6.415}, "sites": [["Fr", "2d", "1/3", "2/3", 0.2568], ["Pu", "1a", 0, 0, 0], ["Br", "6i", 0.1678, 0.8322, 0.7537]], "relaxed_in": "r²SCAN+rVV10", "starting_structure": "a guess, made by putting other elements into another crystal's structure, with its cell estimated from like compounds, by learned potentials and a fit to DFT's volumes"}, "values": {"band_gap_eV": 2.17, "gap_type": "direct", "least_direct_gap_eV": 2.17, "band_gap_with_spin_orbit_eV": null}, "ground_state": {"method": "r²SCAN+rVV10", "program": "dft", "energy_above_hull_meV_per_atom": 6, "band_gap_eV": 1.03, "band_gap_with_spin_orbit_eV": 1.1, "magnetic_order": "antiferromagnetic"}, "notes_on_the_results": {"notes": ["HSE06 with spin–orbit coupling isn't set up here for magnets. The change that the coupling makes in r²SCAN+rVV10 would leave a gap of 2.24 eV, but what it does to this partly filled shell there needn't hold in HSE06.", "The remaining notes are on the crystal's structure and ground state.", "The crystal lies 6 meV per atom above another structure of this formula, one built by analogy with a form of Cs₂UBr₆, in space group Fm-3m.", "The ground state's moments on plutonium are the spins alone, without the orbital moments that spin–orbit coupling brings. The real moments on plutonium, and their order, may be quite different, or they may vanish."]}, "run_times": {"this_property": ["HSE06 single point with band energies, 2 runs (18 atoms, 8 k-points, bands at 3 k-points, spin-polarised): 15 to 22 min each on 32 vCPUs (Intel Xeon).", "PBEsol+U single point, 2 runs (18 atoms, 4 k-points, spin-polarised): 42 s to 4.5 min each on 4 vCPUs (Intel Xeon).", "PBEsol+U search for the lowest filling of the orbitals (18 atoms, 4 k-points, spin-polarised, light settings): 7.8 min on 4 vCPUs (Intel Xeon).", "Together these used 21 vCPU-hours."]}}